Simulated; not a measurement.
{"series": "cyclo[C(CHCH2)CCHCHCH]*, on the clean faces of conductors", "what_changes": "the face", "about": "These values are gathered from the members' own records, and the series may have further members that aren't given here. A pair of members is compared in the methods that have both. The methods disagree on it if two put it in opposite orders, each by more than any stated margin, and it's otherwise too close to tell if one is within that margin. Signs are counted likewise. A percentage is null where the mean size is within the margin. Agreement between methods doesn't show that they're right.", "quantities": [{"quantity": "the energy of 7 CH4(g) → cyclo[C(CHCH2)CCHCHCH]* + 11 H2(g), in eV", "methods_and_checks": ["Plane-wave PAW DFT. rev-vdW-DF2 made the structures and vibrations, from starts that learned potentials proposed, and r²SCAN+rVV10, optB88-vdW and RPBE are single points on those structures. optB88-vdW is close kin to rev-vdW-DF2, so their agreement shows little, and RPBE has no dispersion, so it binds large fragments too weakly. A star marks what is adsorbed. Each fragment is alone in its cell on a clean face, where a film that grows is crowded and rough. Energies are electronic, with no zero-point energy unless they say so. Against 9 binding energies of H, O and small molecules on Ru, Rh and Ir, derived from measurements, the mean absolute error was 0.33 eV (29% of the mean size) in rev-vdW-DF2, 0.49 (43%) in r²SCAN+rVV10, 0.33 (29%) in optB88-vdW and 0.29 (25%) in RPBE. In rev-vdW-DF2, all of them were too strong. RPBE's error is mostly that of NH₃ and two alkanes, which it binds too weakly or not at all. In rev-vdW-DF2, 7 differences between them of over 0.2 eV (0.61 on average) were 25% off, and 100% had the right sign. So rev-vdW-DF2 missed our pass mark (0.2 eV and 25%, with differences under 50% off and 85% right in sign). Trends between faces are barely tested. No measured case had a halogen, a precursor or a large ligand, or was on Mo or a compound."], "members": [{"member": "IrSi(011)", "rev-vdW-DF2": 7.07, "r²SCAN+rVV10": 7.78, "optB88-vdW": 7.22, "RPBE": 9.42}, {"member": "NiAl(100)", "rev-vdW-DF2": 5.89, "r²SCAN+rVV10": 6.81, "optB88-vdW": 5.75, "RPBE": 7.94}, {"member": "Ru(10-15)", "rev-vdW-DF2": 5.05, "r²SCAN+rVV10": 5.65, "optB88-vdW": 5.29, "RPBE": 7.94}], "agreement": {"margin": 0.05, "all methods but RPBE": {"on_each_member's_sign": {"agree": 3, "disagree": 0}, "on_each_pair's_order": {"agree": 3, "disagree": 0}}, "all methods": {"on_each_member's_sign": {"agree": 3, "disagree": 0}, "on_each_pair's_order": {"agree": 2, "disagree": 0, "too_close_to_tell": 1}}, "r²SCAN+rVV10 against rev-vdW-DF2": {"on_each_member's_sign": {"agree": 3, "disagree": 0}, "on_each_pair's_order": {"agree": 3, "disagree": 0}, "mean_difference": 0.743, "mean_absolute_difference_as_percent_of_the_mean_size": 12.4, "mean_absolute_difference_in_changes_between_members_as_percent_of_their_mean_size": 15.8}, "optB88-vdW against rev-vdW-DF2": {"on_each_member's_sign": {"agree": 3, "disagree": 0}, "on_each_pair's_order": {"agree": 3, "disagree": 0}, "mean_difference": 0.0833, "mean_absolute_difference_as_percent_of_the_mean_size": 2.9, "mean_absolute_difference_in_changes_between_members_as_percent_of_their_mean_size": 18.8}, "RPBE against rev-vdW-DF2": {"on_each_member's_sign": {"agree": 3, "disagree": 0}, "on_each_pair's_order": {"agree": 2, "disagree": 0, "too_close_to_tell": 1}, "mean_difference": 2.43, "mean_absolute_difference_as_percent_of_the_mean_size": 40.5, "mean_absolute_difference_in_changes_between_members_as_percent_of_their_mean_size": 41.6}}}]}